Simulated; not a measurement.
{"formula": "Y2AuGa", "space_group": "Amm2", "property": "optical response and colour of a metal", "method": {"name": "r²SCAN", "program": "dft", "known_error": "In our tests on 21 metals, its reflectance near 633 nm missed the measured one by 4 percentage points in the median, but by 19 to 28 in copper, TiN and AuAl₂, and in an earlier test by 38 in VN."}, "notes": ["The spectrum is that of independent particles, without local fields or spin–orbit coupling. The free electrons' damping isn't calculated, but taken as 0.1 eV. The transitions between bands are smeared by 0.1 eV, and their lifetimes, which would smooth peaks and dips, are left out.", "A reflectance is a flat surface's at normal incidence, and the colour is that of its mirror reflection in daylight. They and ε are means over polarisations. The film is free-standing and has that mean ε, and the sunlight is AM1.5G. The sphere is far smaller than the wavelength, and a value for a range is a mean over photon energy. The dip is the lowest clear local minimum from 390 to 750 nm, and its place is only rough.", "r²SCAN puts the filled d bands of Au too high, so any transitions from them begin too low, in a true metal by some tenths of an eV.", "The lowest plasmon is taken as the first energy at which ε₁ rises through zero with an ε₂ under 2, or under 5 if that zero is sharp. The strongest peak of energy loss can lie far higher. Over 8 eV ε₁ often grazes zero, so the plasmon can be many eV wide, and another zero could have counted. Its energy hasn't been tested against measurement."], "values": {"unscreened_plasma_energy_of_free_electrons_eV": 3.53, "least_unscreened_plasma_energy_over_polarisations_eV": 1.89, "polarisation_of_plasmon_and_onset": "along b", "lowest_plasmon_eV": 12.98, "interband_onset_eV": null, "reflectance_percent": {"450 nm": 42, "550 nm": 58, "633 nm": 53, "650 nm": 53}, "permittivity_at_633_nm": {"ε1": -2.1, "ε2": 17}, "dip_in_reflectance": {"wavelength_nm": 660, "reflectance_percent": 53}, "interband_ε2": {"0.5 eV": 24, "0.75 eV": 42, "1 eV": 26, "1.25 eV": 36, "1.5 eV": 22, "2 eV": 17, "3 eV": 6.2, "5 eV": 7.9}, "plasmonic_quality_−ε1/ε2_at_633_nm": 0.13, "colour_CIELAB": {"L*": 79, "a*": -6, "b*": 13, "C*": 15}, "sunlight_absorbed_by_an_opaque_piece_percent": 44, "daylight_through_a_10_nm_film_percent": 32, "width_of_hyperbolic_range_eV": 0.28, "absorption_of_a_small_sphere_in_water_um2_per_um3": {"400 to 700 nm": 26, "700 to 1350 nm": 6.0}, "mean_interband_ε2_from_800_to_2500_nm": 32}, "structure": {"cell": {"a": 4.461, "b": 3.853, "c": 11.091}, "sites": [["Y", "2a", 0, 0, 0], ["Y", "2b", 0.5, 0, 0.2826], ["Au", "2a", 0, 0, 0.7208], ["Ga", "2b", 0.5, 0, 0.5599]], "relaxed_in": "r²SCAN", "starting_structure": "a calculated one from the Open Quantum Materials Database"}, "ground_state": {"method": "r²SCAN", "program": "dft", "energy_above_hull_meV_per_atom": 32, "magnetic_order": "none"}, "notes_on_the_results": {"notes": ["The free electrons' plasma energy is 3.53 eV (2.4 along a, 5.3 along b and 1.9 along c). The plasmon is given for light polarised along b, where the crystal conducts best. That polarisation's ε₁ first rises through zero at 3.43 eV, but with an ε₂ of 5.1 that is too damped to count as a plasmon. The lowest zero that is sharp, or has little loss, is the plasmon at 12.98 eV.", "Up to 8 eV, the mean ε₂ of the transitions between bands has local peaks of 44 at 0.7 eV, 38 at 1.2 eV and 9.3 at 4.8 eV. For light polarised along b, the ε₂ of the transitions between bands is already over 1 at 0.3 eV, the lowest energy that is looked at, so no onset is given. A clear window, in which it stays under 1 just above the plasmon, is looked for only where the plasmon lies under 5 eV.", "At 633 nm, depending on the polarisation, it reflects 51% along a, 50% along b and 58% along c, a contrast of 8 points.", "Between 0.5 and 5 eV, a small sphere of it in water absorbs with its most prominent peak at 2.92 eV, where its cross-section for each volume is 40 μm² per μm³ and ε is −2.9 + 5.4i for the polarisation that absorbs most. By 5 eV that cross-section has risen further, to 54. The sphere's plasmon needs ε₁ near −3.5 and a small ε₂.", "From 0.32 eV to 0.60 eV the crystal is hyperbolic: ε₁ is negative for one polarisation and positive for another, and in both larger in size than ε₂. The loss matters least at 0.43 eV, where ε is 13 + 31i along a, −121 + 47i along b and 44 + 21i along c. Its lower end is set by the positive ε₁, and just beyond it ε is 20 + 21i along c. Its upper end is set by the positive ε₁, and just beyond it ε is 49 + 52i along c."]}, "run_times": {"this_property": ["r²SCAN single point with independent-particle optics (4 atoms, 648 k-points, 324-point k-mesh for the optics, 66 bands, k·p interpolation between the k-points): 40 s on 4 vCPUs (AMD EPYC)."]}}